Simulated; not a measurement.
{"formula": "Tl2Te3", "space_group": "C2/c", "property": "Bader charges", "method": {"name": "r²SCAN+rVV10, with Bader's analysis of the density", "program": "our DFT code", "known_error": "In our tests on over 100 crystals, our DFT code's and VASP's mean charges of an element differed by 0.01 e in the median, and by about 0.3 e at most, in perchlorates, where our DFT code's match a calculation with all the electrons."}, "notes": ["A Bader charge is not an oxidation state: in a salt it's usually smaller, and in an alloy it also counts how the atoms share the space.", "Our own script averages the atoms' charges, and gives any maximum of the density on a bond between two like atoms of a non-metal or metalloid to those atoms.", "The values leave out spin–orbit coupling.", "The remaining notes are on the crystal's structure and ground state.", "Without spin–orbit coupling, a narrow gap in r²SCAN+rVV10 of a compound of Sb, Te, Hg or Tl can be too wide as well as too narrow.", "With spin–orbit coupling a gap in r²SCAN+rVV10 is usually too narrow, so it needn't be nearer the real one than the gap without."], "caution": "The crystal's structure or ground state is in some doubt; see the notes after the results.", "structure": {"cell": {"a": 13.274, "b": 6.563, "c": 7.997, "beta": 106.7}, "sites": [["Tl", "8f", 0.107, 0.1559, 0.4493], ["Te", "4e", 0, 0.6389, 0.25], ["Te", "8f", 0.1822, 0.3557, 0.0786]], "relaxed_in": "r²SCAN+rVV10", "starting_structure": "a calculated one from the Materials Project"}, "values": {"mean_charges_e": {"Tl": 0.45, "Te": -0.3}, "mean_basin_volumes_Å3": {"Tl": 30.3, "Te": 35.4}}, "ground_state": {"method": "r²SCAN+rVV10", "program": "our DFT code", "energy_above_hull_meV_per_atom": 0, "magnetic_order": "none"}, "notes_on_the_results": {"notes": ["The remaining notes are on the crystal's structure and ground state.", "Only estimates put some other structures of this formula higher, so one may still be lower. They rest partly on a stored DFT result in our DFT code's r²SCAN, shifted by a fit to the scale of our DFT code's r²SCAN+rVV10, and partly on a structure that a learned potential relaxed, and DFT didn't."]}, "run_times": {"this_property": ["Our DFT code, r²SCAN+rVV10 single point with Bader charges (10 atoms, 120 k-points): 15 s on 16 vCPUs (AMD EPYC)."]}}